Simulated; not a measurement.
{"series": "Loss of an alkene from NEtMe in MCl3(NEtMe), in the gas", "what_changes": "the central atom, M", "about": "These values are gathered from the members' own records, and the series may have further members that aren't given here. A pair of members is compared in the methods that have both. The methods disagree on it if two put it in opposite orders, each by more than any stated margin, and it's otherwise too close to tell if one is within that margin. Signs are counted likewise. A percentage is null where the mean size is within the margin. Agreement between methods doesn't show that they're right.", "quantities": [{"quantity": "the reaction's enthalpy at 298 K, in kJ/mol", "methods_and_checks": ["Single points, in Gaussian bases, on PBE0-D3(BJ) structures, with shared vibrational and spin–orbit terms. CCSD(T) is in a triple-zeta basis, with MP2's correction to quadruple zeta. A member may never have been made. The check that follows covers only the members that are marked as within it. On 16 measured enthalpies of reductive elimination (of H2, CH4, SiH4 or a halogen, mostly from groups 13 and 14), ωB97M-V is off by a mean of 11 kJ/mol (3.7%), and passes the marks that were set beforehand."], "members": [{"member": "TiCl3(NEtMe)", "ωB97M-V": 90.5, "PBE0-D3(BJ)": 105.4, "r²SCAN-D4": 96.7, "ωB97M(2)": 98.3, "CCSD(T)": 93.6}, {"member": "ZrCl3(NEtMe)", "ωB97M-V": 88.3, "PBE0-D3(BJ)": 103.0, "r²SCAN-D4": 94.1, "ωB97M(2)": 93.6, "CCSD(T)": 88.6}, {"member": "HfCl3(NEtMe)", "ωB97M-V": 85.4, "PBE0-D3(BJ)": 99.6, "r²SCAN-D4": 90.8, "ωB97M(2)": 91.4, "CCSD(T)": 85.0}, {"member": "SiCl3(NEtMe)", "ωB97M-V": 77.0, "PBE0-D3(BJ)": 90.5, "r²SCAN-D4": 80.4, "ωB97M(2)": 79.6, "CCSD(T)": 74.3}, {"member": "GeCl3(NEtMe)", "ωB97M-V": 80.1, "PBE0-D3(BJ)": 93.4, "r²SCAN-D4": 83.9, "ωB97M(2)": 82.7, "CCSD(T)": 77.8}, {"member": "SnCl3(NEtMe)", "ωB97M-V": 82.8, "PBE0-D3(BJ)": 95.9, "r²SCAN-D4": 87.5, "ωB97M(2)": 85.2, "CCSD(T)": 80.1}], "agreement": {"margin": 4.0, "all methods": {"on_each_member's_sign": {"agree": 6, "disagree": 0}, "on_each_pair's_order": {"agree": 10, "disagree": 0, "too_close_to_tell": 5}}, "PBE0-D3(BJ) against ωB97M-V": {"on_each_member's_sign": {"agree": 6, "disagree": 0}, "on_each_pair's_order": {"agree": 10, "disagree": 0, "too_close_to_tell": 5}, "mean_difference": 14.0, "mean_absolute_difference_as_percent_of_the_mean_size": 16.6, "mean_absolute_difference_in_changes_between_members_as_percent_of_their_mean_size": 14.7}, "r²SCAN-D4 against ωB97M-V": {"on_each_member's_sign": {"agree": 6, "disagree": 0}, "on_each_pair's_order": {"agree": 10, "disagree": 0, "too_close_to_tell": 5}, "mean_difference": 4.88, "mean_absolute_difference_as_percent_of_the_mean_size": 5.8, "mean_absolute_difference_in_changes_between_members_as_percent_of_their_mean_size": 21.9}, "ωB97M(2) against ωB97M-V": {"on_each_member's_sign": {"agree": 6, "disagree": 0}, "on_each_pair's_order": {"agree": 10, "disagree": 0, "too_close_to_tell": 5}, "mean_difference": 4.45, "mean_absolute_difference_as_percent_of_the_mean_size": 5.3, "mean_absolute_difference_in_changes_between_members_as_percent_of_their_mean_size": 42.1}, "CCSD(T) against ωB97M-V": {"on_each_member's_sign": {"agree": 6, "disagree": 0}, "on_each_pair's_order": {"agree": 10, "disagree": 0, "too_close_to_tell": 5}, "mean_difference": -0.783, "mean_absolute_difference_as_percent_of_the_mean_size": 2.3, "mean_absolute_difference_in_changes_between_members_as_percent_of_their_mean_size": 42.1}}}, {"quantity": "the saddle point's enthalpy over the separate reactants at 298 K, in kJ/mol", "methods_and_checks": ["Single points, in Gaussian bases, on PBE0-D3(BJ) structures, with shared vibrational and spin–orbit terms. CCSD(T) is in a triple-zeta basis, with MP2's correction to quadruple zeta. A member may never have been made. The check that follows covers only the members that are marked as within it. A check on 9 measured activation energies (of β-hydride elimination from alkyls of B, Al and Ga, and of the decay of SiH4, Si2H6 and GeH4) missed its marks, as only 5 gave a saddle in PBE0. With ωB97M-V added for such saddles, 9 of the same cases give one, and ωB97M-V is off by a mean of 10 kJ/mol (6.3%), and most on Si2H6, whose saddle lies under its products. Its changes between like molecules are 83% off, and too few are clear for a verdict."], "members": [{"member": "TiCl3(NEtMe)", "ωB97M-V": 298.4, "PBE0-D3(BJ)": 292.6, "r²SCAN-D4": 275.8, "ωB97M(2)": 293.5, "CCSD(T)": 295.5}, {"member": "ZrCl3(NEtMe)", "ωB97M-V": 312.7, "PBE0-D3(BJ)": 304.5, "r²SCAN-D4": 286.5, "ωB97M(2)": 310.3, "CCSD(T)": 309.2}, {"member": "HfCl3(NEtMe)", "ωB97M-V": 328.5, "PBE0-D3(BJ)": 318.0, "r²SCAN-D4": 307.4, "ωB97M(2)": 330.1, "CCSD(T)": 327.8}, {"member": "SiCl3(NEtMe)", "ωB97M-V": 305.9, "PBE0-D3(BJ)": 297.0, "r²SCAN-D4": 278.6, "ωB97M(2)": 307.2, "CCSD(T)": 305.4}, {"member": "GeCl3(NEtMe)", "ωB97M-V": 302.1, "PBE0-D3(BJ)": 284.8, "r²SCAN-D4": 268.5, "ωB97M(2)": 300.8, "CCSD(T)": 298.7}, {"member": "SnCl3(NEtMe)", "ωB97M-V": 291.6, "PBE0-D3(BJ)": 258.1, "r²SCAN-D4": 237.8, "ωB97M(2)": 283.9, "CCSD(T)": 272.9}], "agreement": {"margin": 4.0, "all methods": {"on_each_member's_sign": {"agree": 6, "disagree": 0}, "on_each_pair's_order": {"agree": 11, "disagree": 1, "too_close_to_tell": 3}}, "PBE0-D3(BJ) against ωB97M-V": {"on_each_member's_sign": {"agree": 6, "disagree": 0}, "on_each_pair's_order": {"agree": 13, "disagree": 0, "too_close_to_tell": 2}, "mean_difference": -14.0, "mean_absolute_difference_as_percent_of_the_mean_size": 4.6, "mean_absolute_difference_in_changes_between_members_as_percent_of_their_mean_size": 72.4}, "r²SCAN-D4 against ωB97M-V": {"on_each_member's_sign": {"agree": 6, "disagree": 0}, "on_each_pair's_order": {"agree": 12, "disagree": 0, "too_close_to_tell": 3}, "mean_difference": -30.8, "mean_absolute_difference_as_percent_of_the_mean_size": 10.0, "mean_absolute_difference_in_changes_between_members_as_percent_of_their_mean_size": 85.5}, "ωB97M(2) against ωB97M-V": {"on_each_member's_sign": {"agree": 6, "disagree": 0}, "on_each_pair's_order": {"agree": 12, "disagree": 0, "too_close_to_tell": 3}, "mean_difference": -2.23, "mean_absolute_difference_as_percent_of_the_mean_size": 1.0, "mean_absolute_difference_in_changes_between_members_as_percent_of_their_mean_size": 28.6}, "CCSD(T) against ωB97M-V": {"on_each_member's_sign": {"agree": 6, "disagree": 0}, "on_each_pair's_order": {"agree": 12, "disagree": 0, "too_close_to_tell": 3}, "mean_difference": -4.95, "mean_absolute_difference_as_percent_of_the_mean_size": 1.6, "mean_absolute_difference_in_changes_between_members_as_percent_of_their_mean_size": 43.2}}}]}